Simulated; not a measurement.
{"material": "amorphous SiO₂/largely crystalline HfO₂ with an oxide layer of 75% Sr and 25% Nd", "family": "dipole layers between amorphous silica and largely crystalline hafnia", "design": {"dopant": "Nd", "codopant": "Sr", "share": 75}, "added_cations_1e14_per_cm2": {"Nd": 1.81, "Sr": 5.44}, "method": "Learned potentials made this structure. NEP89 quenched the two films, and PET-MAD relaxed them, and then, with every mass set to 25 u, melted the middle of the stack at 5000 K, held it at 3200 K for 4.5 ps, cooled it to 1400 K in 9 ps and then to 100 K, and relaxed it. r²SCAN in our DFT code at 500 eV (PAW, Γ point, dipole correction) then relaxed it for up to 12 steps, towards 0.12 eV/Å. Atoms tagged 0 stayed where the potentials put them, and those tagged 2 moved as one body. The undoped stacks' and crystalline oxides' values were calculated beforehand in our DFT code, with the same PAW files. A threshold shift is the vacuum step of a blank, which is the same stack with a layer of HfO₂, less this stack's. The learned potential is poor for open 4f shells, so it melted La in place of Nd, and only the DFT relaxation tells the two apart. There Nd is trivalent, with its 4f electrons held in the core, so their levels are left out of the gap.", "check_against_measurements": "This method missed its check: for six elements, differences between mean shifts were 0.32 V off, where 0.25 was allowed and predicting no change gives 0.44. That supports a large change's direction, and not its size. The other quantities are unchecked. No measured shift was compared for Nd. Measured with Sr alone, in other stacks: the most negative of five caps of unknown dose (Kirsch et al., Applied Physics Letters, 2008), whose shifts were 0.25 to 0.6 V in size (Sivasubramani et al., VLSI Symposium 2007).", "limits": "There is no silicon channel, gate metal or fixed charge, and the layer was put at the interface by hand. The potentials have no explicit long-range electrostatics. PET-MAD's energies favour large dipoles more than r²SCAN's do, so it probably exaggerates differences between layers. The slab's free faces can set its gap. The melt's height is fixed by an assumed volume for each oxide, which the added thickness mostly repeats.", "note": "This is one small glass. Its step scatters from glass to glass by 0.6 to 1.2 V, depending on the layer, so only the mean of many is a prediction. A state's shares are as our DFT code divides it among the atoms, and another division would give other shares.", "caution": "Some of these results are doubtful; see the notes after them.", "zero_of_the_shifts": "The blank only adds HfO₂ to HfO₂, which should shift nothing, yet its vacuum step lies 0.26 ± 0.05 V from that of the stack with no layer, for an unknown cause. So the zero of these shifts is unsure by about that much, and those from the blank were mostly more negative than the measured ones.", "threshold_shift_of_all_cells_V": {"mean": -0.955, "standard_error": 0.083, "cells": 128, "mean_from_the_stack_with_no_layer": -0.69}, "r2SCAN": {"vacuum_step_hafnia_less_silica_eV": -1.71, "slab_gap_eV": 3.255, "highest_filled_state_shares": {"O": 0.95, "Si": 0.04, "Hf": 0.0, "Sr": 0.01, "Nd": 0.0}, "lowest_empty_state_shares": {"O": 0.39, "Si": 0.0, "Hf": 0.61, "Sr": 0.0, "Nd": 0.0}, "threshold_shift_V": -0.067, "largest_force_left_eV_per_angstrom": 0.122, "dopants": {"Nd": {"effective_coordination_number": 5.79, "oxygen_bond_angstrom": 2.44, "share_of_its_oxygens_on_Si": 0.5, "share_of_its_oxygens_on_Hf": 0.58}, "Sr": {"effective_coordination_number": 5.12, "oxygen_bond_angstrom": 2.511, "share_of_its_oxygens_on_Si": 0.81, "share_of_its_oxygens_on_Hf": 0.31}}, "Si_O_Si_bridges": 40, "oxygens_on_one_Si": 16, "O_O_bonds": 0}, "structure_from_the_learned_potentials": {"cell_angstrom": [10.5, 10.5, 30.0], "elements": "O O Si O Si Si Si O O O O Si O O O O O O O Si O Si O Si O Si Si O O Si O Si O O O O O Si O O Si O Si Si O O Si O O O O Si Si O O O Si O Si O O O O O O O O Si O Si Si O O O O O Hf O O Hf Hf Hf O O Hf O O O O O Hf O O Hf Hf Hf Hf O O O O O Hf O Hf O O O Hf O O O O O O O Hf Hf Hf Hf Hf O Hf Hf O O O O O O Hf O O Hf O O O Hf O O Hf O O O O Sr O O O Sr Nd O Nd Sr Sr O Sr Sr O O O", "tags": "10101110010010010110101010010010010000111011101000000100111001110110001011212111111121122221121212111121122121122222111111212111111121111221111111111111111111111", "positions_angstrom": [[3.449, 1.238, 10.226], [4.858, 1.587, 7.879], [6.217, 6.669, 10.193], [4.294, 5.002, 6.958], [3.01, 3.311, 13.7], [4.096, 1.661, 11.736], [3.666, 7.558, 10.387], [9.667, 4.363, 6.362], [8.791, 8.791, 8.505], [2.871, 2.718, 12.125], [9.619, 6.216, 8.025], [8.195, 3.984, 6.983], [4.802, 6.446, 10.977], [8.882, 0.385, 5.411], [7.023, 5.058, 6.626], [0.111, 2.806, 9.972], [2.601, 3.229, 6.146], [5.484, 2.475, 11.423], [7.173, 1.334, 13.168], [2.325, 1.642, 6.247], [2.232, 7.077, 10.779], [7.65, 1.052, 6.256], [4.305, 8.963, 11.0], [9.894, 7.629, 8.762], [6.502, 0.192, 10.903], [5.708, 5.776, 7.214], [1.197, 8.036, 6.486], [8.998, 6.703, 12.861], [0.794, 8.129, 8.083], [0.125, 5.529, 6.931], [6.588, 8.229, 10.11], [8.999, 10.402, 8.511], [2.305, 1.253, 7.85], [1.252, 6.875, 14.446], [0.942, 1.291, 5.504], [7.701, 0.554, 7.808], [5.988, 5.991, 8.802], [3.509, 1.893, 8.757], [8.035, 2.553, 10.942], [7.334, 5.922, 11.073], [2.599, 5.94, 14.362], [0.524, 9.231, 5.633], [5.957, 9.204, 11.282], [7.693, 1.005, 14.684], [2.088, 4.672, 13.418], [8.339, 3.732, 8.579], [1.37, 8.391, 15.188], [3.242, 3.494, 8.766], [4.696, 9.592, 7.323], [5.389, 7.23, 6.553], [7.774, 2.646, 6.204], [4.857, 0.524, 6.621], [4.173, 8.086, 7.23], [9.525, 4.778, 10.915], [3.883, 7.493, 8.724], [3.593, 0.827, 5.638], [9.119, 3.389, 10.034], [6.721, 10.421, 15.548], [8.936, 6.25, 11.345], [1.544, 5.079, 7.591], [6.196, 0.616, 5.723], [2.497, 2.281, 14.798], [3.838, 6.711, 13.782], [9.746, 7.279, 10.353], [0.556, 6.672, 5.865], [9.349, 0.264, 10.008], [6.39, 8.666, 12.736], [10.387, 0.167, 5.991], [2.803, 8.039, 6.37], [2.924, 4.26, 7.361], [6.882, 1.618, 11.596], [10.269, 0.291, 7.601], [5.02, 2.854, 21.417], [9.528, 2.982, 19.02], [6.088, 4.605, 22.766], [8.518, 1.108, 21.75], [1.813, 6.352, 23.742], [5.033, 6.374, 21.345], [7.381, 2.408, 15.494], [1.42, 6.463, 20.101], [6.835, 6.612, 17.093], [8.423, 3.016, 17.125], [0.604, 4.614, 20.375], [8.481, 8.235, 21.766], [9.498, 1.103, 23.52], [7.786, 4.759, 17.993], [5.58, 1.066, 18.087], [6.087, 1.105, 22.773], [8.284, 2.853, 23.867], [3.143, 8.103, 23.704], [6.976, 6.357, 22.147], [6.327, 7.257, 15.329], [8.544, 6.257, 15.963], [1.814, 9.849, 23.746], [4.08, 8.105, 21.845], [6.977, 2.854, 22.148], [1.741, 2.941, 19.888], [8.282, 6.347, 23.863], [5.194, 8.979, 17.484], [2.026, 3.339, 17.995], [3.062, 8.051, 20.023], [0.446, 8.112, 20.562], [9.5, 4.603, 23.508], [8.365, 1.037, 17.765], [5.139, 2.542, 19.265], [3.139, 1.101, 23.694], [0.062, 2.845, 22.804], [7.8, 8.195, 17.912], [6.977, 9.855, 22.151], [8.487, 4.484, 21.73], [2.548, 6.274, 21.861], [8.282, 9.849, 23.873], [0.061, 6.35, 22.807], [0.061, 9.849, 22.816], [6.086, 8.105, 22.774], [0.774, 4.598, 24.58], [4.085, 4.64, 21.89], [4.05, 1.059, 21.898], [6.808, 10.081, 17.694], [8.965, 4.815, 19.74], [3.424, 4.831, 17.685], [7.66, 6.418, 20.227], [9.499, 8.103, 23.516], [8.913, 8.171, 19.722], [3.141, 4.605, 23.692], [2.708, 5.232, 15.839], [3.449, 1.49, 19.932], [2.53, 9.938, 21.834], [2.253, 9.777, 18.218], [4.538, 3.721, 13.993], [3.485, 8.147, 17.926], [5.028, 9.844, 21.33], [0.773, 1.103, 24.589], [9.042, 1.091, 19.727], [7.509, 9.925, 19.954], [4.827, 6.364, 17.773], [2.098, 6.399, 18.231], [1.812, 2.85, 23.74], [0.772, 8.097, 24.588], [7.087, 2.612, 20.062], [1.436, 9.844, 19.959], [3.522, 4.357, 19.861], [9.95, 6.425, 18.96], [2.556, 2.908, 21.897], [9.139, 0.344, 14.653], [0.726, 1.02, 15.759], [2.736, 8.154, 16.081], [10.472, 8.343, 15.997], [0.645, 1.248, 20.228], [5.883, 5.665, 13.331], [0.116, 5.77, 16.524], [4.248, 0.566, 12.847], [8.418, 8.226, 14.521], [4.422, 9.01, 14.219], [1.605, 4.769, 10.866], [4.977, 3.571, 17.57], [0.854, 0.698, 10.853], [4.846, 1.978, 15.69], [10.039, 3.43, 16.246], [1.64, 9.672, 14.296], [9.974, 9.85, 19.174]]}, "structure_after_r2SCAN": {"cell_angstrom": [10.5, 10.5, 30.0], "elements": "O O Si O Si Si Si O O O O Si O O O O O O O Si O Si O Si O Si Si O O Si O Si O O O O O Si O O Si O Si Si O O Si O O O O Si Si O O O Si O Si O O O O O O O O Si O Si Si O O O O O Hf O O Hf Hf Hf O O Hf O O O O O Hf O O Hf Hf Hf Hf O O O O O Hf O Hf O O O Hf O O O O O O O Hf Hf Hf Hf Hf O Hf Hf O O O O O O Hf O O Hf O O O Hf O O Hf O O O O Sr O O O Sr Nd O Nd Sr Sr O Sr Sr O O O", "tags": "10101110010010010110101010010010010000111011101000000100111001110110001011212111111121122221121212111121122121122222111111212111111121111221111111111111111111111", "positions_angstrom": [[3.318, 1.35, 10.26], [4.858, 1.587, 7.879], [6.147, 6.862, 10.093], [4.294, 5.002, 6.958], [2.584, 3.955, 13.337], [3.847, 2.12, 11.644], [3.588, 7.729, 10.351], [9.667, 4.363, 6.362], [8.791, 8.791, 8.505], [2.645, 3.245, 11.814], [9.619, 6.216, 8.025], [8.195, 3.984, 6.983], [4.764, 6.678, 10.941], [8.882, 0.385, 5.411], [7.023, 5.058, 6.626], [0.021, 2.942, 10.021], [2.601, 3.229, 6.146], [5.266, 2.809, 11.196], [6.808, 1.524, 12.884], [2.325, 1.642, 6.247], [2.141, 7.299, 10.711], [7.65, 1.052, 6.256], [4.199, 9.198, 10.847], [9.894, 7.629, 8.762], [6.234, 0.494, 10.565], [5.708, 5.776, 7.214], [1.197, 8.036, 6.486], [8.857, 6.966, 12.89], [0.794, 8.129, 8.083], [0.125, 5.529, 6.931], [6.439, 8.428, 9.842], [8.999, 10.402, 8.511], [2.305, 1.253, 7.85], [1.002, 7.709, 13.649], [0.942, 1.291, 5.504], [7.701, 0.554, 7.808], [5.988, 5.991, 8.802], [3.509, 1.893, 8.757], [7.884, 2.718, 10.868], [7.262, 6.245, 11.06], [2.248, 6.671, 13.744], [0.524, 9.231, 5.633], [5.849, 9.471, 10.958], [7.178, 1.59, 14.445], [1.753, 5.323, 12.914], [8.339, 3.732, 8.579], [0.883, 9.165, 14.426], [3.242, 3.494, 8.766], [4.696, 9.592, 7.323], [5.389, 7.23, 6.553], [7.774, 2.646, 6.204], [4.857, 0.524, 6.621], [4.173, 8.086, 7.23], [9.352, 4.894, 10.986], [3.883, 7.493, 8.724], [3.593, 0.827, 5.638], [9.04, 3.513, 10.059], [6.091, 11.147, 15.271], [8.862, 6.41, 11.399], [1.544, 5.079, 7.591], [6.196, 0.616, 5.723], [1.901, 3.001, 14.412], [3.639, 7.29, 13.377], [9.779, 7.299, 10.356], [0.556, 6.672, 5.865], [9.275, 0.296, 10.014], [6.35, 9.065, 12.427], [10.387, 0.167, 5.991], [2.803, 8.039, 6.37], [2.924, 4.26, 7.361], [6.613, 1.876, 11.335], [10.269, 0.291, 7.601], [4.321, 3.924, 20.826], [8.928, 3.962, 18.474], [5.379, 5.657, 22.201], [7.824, 2.127, 21.199], [1.104, 7.403, 23.178], [4.334, 7.431, 20.769], [6.823, 3.12, 14.968], [0.772, 7.414, 19.48], [6.302, 7.427, 16.774], [7.798, 3.922, 16.574], [-0.1, 5.619, 19.919], [7.779, 9.226, 21.215], [8.789, 2.154, 22.955], [6.988, 5.549, 17.578], [4.958, 1.968, 17.688], [5.377, 2.156, 22.208], [7.575, 3.904, 23.302], [2.434, 9.155, 23.139], [6.267, 7.409, 21.582], [5.892, 8.001, 14.983], [8.02, 6.963, 15.713], [1.104, 10.9, 23.181], [3.366, 9.161, 21.271], [6.267, 3.905, 21.583], [1.016, 3.985, 19.323], [7.573, 7.399, 23.298], [4.504, 9.957, 17.088], [1.201, 4.529, 17.457], [2.368, 9.102, 19.411], [-0.19, 9.075, 20.0], [8.791, 5.655, 22.943], [7.666, 2.004, 17.312], [4.53, 3.493, 18.715], [2.43, 2.152, 23.129], [-0.648, 3.896, 22.239], [7.213, 9.114, 17.432], [6.267, 10.906, 21.586], [7.774, 5.52, 21.177], [1.852, 7.358, 21.303], [7.572, 10.9, 23.308], [-0.648, 7.402, 22.242], [-0.649, 10.9, 22.251], [5.376, 9.156, 22.21], [0.064, 5.65, 24.015], [3.367, 5.703, 21.326], [3.331, 2.126, 21.334], [6.18, 10.941, 17.353], [8.296, 5.767, 19.211], [2.82, 5.819, 17.16], [6.971, 7.413, 19.639], [8.789, 9.155, 22.951], [8.316, 9.11, 19.21], [2.432, 5.656, 23.127], [2.145, 6.111, 15.291], [2.751, 2.575, 19.343], [1.833, 10.976, 21.262], [1.501, 10.772, 17.567], [4.094, 4.316, 13.744], [2.774, 9.136, 17.308], [4.321, 10.906, 20.755], [0.064, 2.155, 24.024], [8.407, 2.093, 19.209], [6.85, 10.893, 19.456], [4.179, 7.336, 17.253], [1.417, 7.428, 17.574], [1.103, 3.902, 23.176], [0.063, 9.149, 24.023], [6.461, 3.601, 19.552], [0.772, 10.82, 19.369], [2.698, 5.519, 19.335], [9.305, 7.352, 18.427], [1.863, 3.938, 21.341], [8.595, 0.899, 14.65], [0.207, 1.693, 15.45], [2.249, 9.264, 15.355], [10.088, 8.868, 15.362], [-0.003, 2.232, 19.669], [5.657, 6.064, 13.231], [-0.288, 6.474, 15.886], [3.915, 1.225, 12.936], [8.014, 8.799, 14.175], [4.328, 9.533, 13.889], [1.401, 5.022, 10.44], [4.247, 4.442, 17.027], [0.679, 0.835, 11.122], [4.215, 2.489, 15.297], [9.416, 4.258, 15.699], [0.754, 10.453, 13.506], [9.307, 10.829, 18.641]]}, "notes_on_the_results": {"known_limit": "Where our DFT code holds a lanthanide's 4f shell in the core, it uses pslibrary's PAW files with an added f projector. That projector was set by agreement with VASP, so a repeat in VASP isn't wholly independent. "}, "run_times": ["melt and quench of 2 cells with the learned potential PET-MAD, 64 runs (161 atoms): 1,930 to 5,712 s each on 4 vCPUs (AMD EPYC, Intel Xeon).", "r²SCAN relaxation in our DFT code, 128 runs (161 atoms): 146 to 1,354 s each on 16 vCPUs (AMD EPYC, Intel Xeon).", "HSE06 single point in our DFT code, 4 runs (161 atoms): 535 to 1,103 s each on 16 vCPUs (AMD EPYC, Intel Xeon)."]}